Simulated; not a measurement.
{"formula": "Sr2SnS3", "space_group": "Immm", "property": "lattice thermal conductivity", "of": {"temperature_K": 300}, "method": {"name": "harmonic phonons by finite displacements in r²SCAN+rVV10", "program": "Our DFT code for the forces and phonopy 4.13 for the interpolation, with our own scripts for the force constants and sums", "known_error": "In our tests of r²SCAN, 11 of 136 crystals with a measured structure had an imaginary mode, and in 7 crystals whose lowest mode was at 20i to 73i cm⁻¹, VASP's lay within 9 cm⁻¹ of it."}, "notes": ["Wavevectors q are in the reciprocal axes of the conventional cell.", "The values leave out spin–orbit coupling.", "The remaining notes are on the crystal's structure and ground state.", "The gap in r²SCAN+rVV10 is typically 20 to 30% too narrow, by our tests."], "caution": "Some of these results are doubtful; see the notes after them.", "structure": {"cell": {"a": 4.213, "b": 5.943, "c": 12.659}, "sites": [["Sr", "4i", 0, 0, 0.3344], ["Sn", "2a", 0, 0, 0], ["S", "2d", 0.5, 0, 0.5], ["S", "4j", 0.5, 0, 0.1649]], "relaxed_in": "r²SCAN+rVV10", "starting_structure": "a calculated one from the Alexandria database"}, "values": {"conductivity_W_per_m_K": null}, "ground_state": {"method": "r²SCAN+rVV10", "program": "our DFT code", "energy_above_hull_meV_per_atom": 53, "magnetic_order": "none"}, "notes_on_the_results": {"notes": ["No conductivity was calculated, since the Boltzmann equation needs every phonon to be real.", "There are imaginary modes at 4 of the 5 wavevectors that were calculated. The lowest calculated mode is 134i cm⁻¹ at q = (1/2, 0, 1/2). It has 82% of its kinetic energy on S and 18% on Sn, and moves the atoms mostly along b. S moves furthest. So the crystal would distort at 0 K, unless zero-point motion prevents it. Heat can make such a structure stable, which harmonic phonons can't show.", "The remaining notes are on the crystal's structure and ground state.", "Another structure of this formula, one from Alexandria in space group C2/c, lies 10 meV per atom below the crystal."]}, "run_times": {"this_property": ["Our DFT code, r²SCAN+rVV10 single point, 9 runs (6 atoms, 192 k-points): 13 to 21 s each on 4 vCPUs (AMD EPYC), summing to 2.5 min.", "Our DFT code, r²SCAN+rVV10 single point, 23 runs (12 atoms, 96 k-points): 11 to 17 s each on 16 vCPUs (AMD EPYC), summing to 5.2 min.", "Our DFT code, r²SCAN DFPT permittivity and Born charges with their ground state (6 atoms, 120 k-points, 2,880-point k-mesh for the density and further k-points of its own for the field's response): 79 s on 16 vCPUs (AMD EPYC).", "phonopy, phonon spectrum and thermal properties from given force constants (6 atoms): 2 s on 4 vCPUs (AMD EPYC).", "phonopy, phonon density of states from given force constants (6 atoms): 2 s on 4 vCPUs (AMD EPYC).", "Together these used 1.9 vCPU-hours."]}}